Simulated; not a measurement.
{"formula": "CsEr2Cu3S5", "space_group": "Cmcm", "property": "large polarons", "method": {"name": "r²SCAN, by Fröhlich's model and Feynman's solution of it, from the band masses, the Born charges and the vibrations at Γ", "program": "our DFT code", "known_error": "In our tests on six simple semiconductors and halides, the electrons' coupling lay within 20% of the value that follows from measurements in five (listed by Devreese, arXiv:cond-mat/0004497) and was half of it in CuCl (whose measured phonon we took from memory), and holes, edges of d or f bands and compounds of Pb, Bi or Po weren't tested; none of those tests used our PAW files with 4f in the core."}, "notes": ["With 4f held in the core, the band edges are those of the other electrons, and the real crystal may have a 4f level between them.", "Masses are in electron masses, at the polar phonons' energy from each band edge, and α is the Fröhlich coupling. The model leaves out short-range forces, which can trap a carrier whatever its α.", "Here k is in the reciprocal vectors of the cell that is given.", "The remaining notes are on the crystal's structure and ground state.", "Er is calculated as trivalent, with its 4f electrons held in the core, so their moment and levels are left out. Its PAW file is pslibrary's, regenerated with an added f projector that was set by agreement with VASP.", "r²SCAN puts Cu's and Ag's filled d levels too high, so such a compound's gap is typically 0.6 to 1.1 eV too narrow, and can close."], "caution": "Some of these results are doubtful; see the notes after them.", "values": {"electron_frohlich_coupling": null, "electron_polaron_binding_meV": null, "electron_polaron_mass_m_e": null, "hole_frohlich_coupling": null, "hole_polaron_binding_meV": null, "hole_polaron_mass_m_e": null, "mean_longitudinal_polar_phonon_meV": null}, "structure": {"cell": {"a": 3.925, "b": 13.977, "c": 16.665}, "sites": [["Cs", "4c", 0, 0.0634, 0.25], ["Er", "8f", 0, 0.1929, 0.5921], ["Cu", "4c", 0, 0.3445, 0.25], ["Cu", "8f", 0, 0.4173, 0.5364], ["S", "4c", 0, 0.7692, 0.25], ["S", "8f", 0, 0.1695, 0.0676], ["S", "8f", 0, 0.4366, 0.1084]], "relaxed_in": "r²SCAN", "starting_structure": "a measured one from the Crystallography Open Database"}, "ground_state": {"method": "r²SCAN", "program": "our DFT code", "energy_above_hull_meV_per_atom": 0, "magnetic_order_without_4f_moments": "none"}, "notes_on_the_results": {"notes": ["A vibration at Γ is imaginary, at 57i cm⁻¹, so the crystal would distort. That vibration's kinetic energy is 85% Cu.", "ε∞ is 6.98. What follows is for the undistorted crystal, and leaves out any vibration that stays imaginary with the long wave's own field. By the others, 1/ε∞ − 1/ε₀, as a mean over directions, is 0.0683. The longitudinal polar modes that screen most lie between 16 and 38 meV. Of all this, only ε∞ counts as a value.", "Electrons, at the zone-boundary point k = (0, 1, 0): the conductivity mass is 0.66, and α uses ⟨√m⟩² = 0.86. Summed over the polar modes, α is 1.36, and with a mean phonon of 30 meV the length √(ħ/2mω) is 12.1 Å. The polaron is bound by 41.8 meV, and its mass is 0.93. With the band's anisotropy, the coupling is taken to add to the polaron's mass as α = 1.82 would in a round band. By direction and band, the masses run from about 0.29 to 2.1 or more, so one mass stands for them only roughly. Another valley at a point near k = (0.4, 0.99, 0), 0.14 eV further from the gap, is left out. None of these numbers for the electrons counts as a value, since the crystal would distort.", "Holes, at the zone-boundary point k = (0, 1, 0): the conductivity mass is 1.3, and α uses ⟨√m⟩² = 1.5. Summed over the polar modes, α is 1.82, and with a mean phonon of 30 meV the length √(ħ/2mω) is 9.1 Å. The polaron is bound by 55.8 meV, and its mass is 2.0. With the band's anisotropy, the coupling is taken to add to the polaron's mass as α = 2.15 would in a round band. By direction and band, the masses run from about 0.68 to 3.3 or more, so one mass stands for them only roughly. None of these numbers for the holes counts as a value, since the crystal would distort, and since in r²SCAN another valley at a point near k = (0.06, 0, 0), or a flat stretch of the band, lies within 0.05 eV of their edge, and the model leaves that out."]}, "run_times": {"this_property": ["Our DFT code, r²SCAN DFPT Γ-point phonons, permittivity and Born charges with their ground state (22 atoms, 48 k-points, 336-point k-mesh for the field's response in a reduced basis): 59 min on 16 vCPUs (Intel Xeon).", "Our DFT code, r²SCAN single point with band energies (22 atoms, 24 k-points, bands at 56 k-points): 25 s on 16 vCPUs (Intel Xeon).", "Our DFT code, r²SCAN single point with band energies, 5 runs (22 atoms, 24 k-points, bands at 14 k-points): 45 to 53 s each on 4 vCPUs (Intel Xeon), summing to 4.0 min.", "Together these used 16 vCPU-hours."]}}